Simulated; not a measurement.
{"formula": "Sr2YCu2MnO7", "space_group": "Ima2", "property": "effective masses", "method": {"name": "r²SCAN+U without spin–orbit coupling or phonons, as the bare bands' conductivity masses, averaged over each edge's carriers at 300 K", "program": "The DFT code and BoltzTraP2 26.3.1", "known_error": "We have no test on magnets, whose masses depend strongly on the functional and the U."}, "notes": ["A carrier's mass is the harmonic mean over directions.", "The distance to the next band is the least at one k-point, among the states within 0.1 eV of the edge.", "A density-of-states mass is that of one band with both spins which would hold as many carriers.", "The moments are held in their order, which a real crystal may have lost at 300 K. Another order, even of nearly the same energy, can halve or double a heavy mass.", "These masses can depend strongly on the U, and with the same U two codes differed by a quarter in one of our tests. Real carriers in such a crystal may hop as small polarons, which are left out.", "Coordinates of k are in the reciprocal axes of the conventional cell.", "The remaining notes are on the crystal's structure and ground state.", "r²SCAN binds monovalent Cu in oxides too weakly against divalent Cu and the metal, by about 0.1 eV for each Cu atom in our test against measurement. So it makes Cu₂O unstable against CuO and Cu, though the real one is stable.", "r²SCAN+U can choose the wrong magnetic order, or give one to a crystal that really has none."], "caution": "Some of these results are doubtful; see the notes after them.", "structure": {"cell": {"a": 23.21, "b": 5.384, "c": 5.386}, "sites": [["Sr", "8c", 0.149, 0.0064, 0], ["Y", "4a", 0, 0, 0.0029], ["Cu", "8c", 0.0707, 0.5006, 0.0025], ["Mn", "4b", 0.25, 0.5666, 0.0451], ["O", "4b", 0.25, 0.5924, 0.3992], ["O", "8c", 0.0625, 0.2481, 0.7546], ["O", "8c", 0.0624, 0.7487, 0.7513], ["O", "8c", 0.1722, 0.0058, 0.4973]], "relaxed_in": "r²SCAN+U (U = 1.7 eV on Mn)", "starting_structure": "a calculated one from the Materials Project"}, "values": {"electron_mass_mₑ": 1.0, "electron_masses_by_direction_mₑ": {"along b": 0.69, "along c": 0.69, "along a": 12}, "electron_density_of_states_mass_mₑ": 1.5, "effective_density_of_conduction_states_at_300_K_per_cm3": 4.6e+19, "conduction_bottom_at": "zone-boundary point k = (0, 0.5, 0.5)", "distance_to_the_next_conduction_band_of_its_spin_eV": 0.01, "distance_to_the_conduction_bottom_of_the_other_spin_eV": 0.02, "hole_mass_mₑ": 0.65, "hole_masses_by_direction_mₑ": {"along b": 0.43, "along c": 0.44, "along a": 47}, "hole_density_of_states_mass_mₑ": 3.0, "effective_density_of_valence_states_at_300_K_per_cm3": 1.3e+20, "valence_top_at": "near k = (0.24, 0, 0.49)", "distance_to_the_next_valence_band_of_its_spin_eV": 0.0, "distance_to_the_valence_top_of_the_other_spin_eV": 0.01}, "ground_state": {"method": "r²SCAN+U", "program": "dft", "energy_above_hull_meV_per_atom": 63, "magnetic_order": "ferrimagnetic"}, "notes_on_the_results": {"notes": ["HSE06 puts the conduction bottom at Γ, so the electrons' masses may differ from these.", "HSE06 puts the valence top near k = (1, 0.2, 0), so the holes' masses may differ from these.", "The gap of these bands, 0.46 eV, is well under HSE06's, 2.17, but HSE06 can overstate the gaps of such compounds, so either may be the nearer.", "The real crystal may be a metal, without these band edges.", "The remaining notes are on the crystal's structure and ground state.", "The crystal has moments on Cu, which has no U, and in our tests on such compounds the gap in r²SCAN+U was typically a third of HSE06's."]}, "run_times": {"this_property": ["r²SCAN+U single point with band energies, 7 runs (26 atoms, 147 k-points, spin-polarised): from 57 s (bands at 1 k-point) to 4.2 min (bands at 320 k-points) on 16 vCPUs (AMD EPYC), summing to 20 min.", "BoltzTraP2, band interpolation and Boltzmann transport (26 atoms, 11 bands, 836 irreducible k-points): 39 s on 4 vCPUs (AMD EPYC).", "Together these used 5.3 vCPU-hours."]}}